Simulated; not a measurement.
{"formula": "TlI", "space_group": "Pm-3m", "property": "lattice thermal conductivity", "of": {"temperature_K": 300}, "method": {"name": "the phonons' Boltzmann equation with three-phonon, four-phonon and isotope scattering, and wave-like tunnelling between branches, on forces from r²SCAN+rVV10", "program": "The DFT code, phono3py 4.13 and FourPhonon 1.3, with our own scripts for the force constants", "known_error": "In our tests near 300 K, some in PBEsol, crystals that were too anharmonic for this method or had imaginary modes came out at 0.3 to 4 times the measured value."}, "notes": ["Wavevectors q are in the reciprocal axes of the conventional cell.", "The vibrations are calculated without spin–orbit coupling, which can shift them with such heavy atoms.", "The remaining notes are on the crystal's structure and ground state.", "A real form can lie above another if it is made at high pressure or temperature. DFT can also misrank two forms, as r²SCAN puts rutile above anatase, and hcp Co above bcc.", "Without spin–orbit coupling, the gap in r²SCAN+rVV10 of a halide of Tl or Pb is typically about 10% too narrow.", "With spin–orbit coupling a gap in r²SCAN+rVV10 is usually too narrow, so it needn't be nearer the real one than the gap without."], "caution": "Some of these results are doubtful; see the notes after them.", "structure": {"cell": {"a": 4.186}, "sites": [["Tl", "1a", 0, 0, 0], ["I", "1b", 0.5, 0.5, 0.5]], "relaxed_in": "r²SCAN+rVV10", "starting_structure": "a calculated one from the Materials Project"}, "values": {"conductivity_W_per_m_K": null}, "ground_state": {"method": "r²SCAN+rVV10", "program": "dft", "energy_above_hull_meV_per_atom": 9, "magnetic_order": "none"}, "notes_on_the_results": {"notes": ["The conductivity isn't settled, since in displacements as large as thermal motion's at 300 K the cubic forces are 33.2% of the harmonic ones, and we trust force constants of the lattice at rest only up to 30%. The fitted force constants give no imaginary phonon.", "Its phonons' widths are on average 20.5% of their frequencies, counting none as over 100%, where we trust this perturbation theory only up to 8%. Without four-phonon scattering, whose calculated rates are unsure once they are so high, the mean width would be 12.3%. The solution itself came to 0.25 W/(m K), as a mean over directions. That and the figures below may be far off, and count as no values. In our tests, crystals that were too anharmonic mostly came out at 0.4 to 0.9 times their measured conductivities, but CuI at 4 times. The force constants were fitted to the forces in 72 randomly displaced supercells, with Born charges found by perturbation theory with r²SCAN.", "The heat capacity is 1.12 MJ/(m³ K). In displacements as large as classical thermal motion's, the cubic forces are 33% of the harmonic ones. The strongest bonds set that figure, which says little of a loosely held atom. Over all the modes, most of which carry little heat, the phonons' widths are on average 20.5% of their frequencies, and would be 12.3% without four-phonon scattering. Four-phonon collisions make 33% of the scattering of those that carry the heat.", "Half of the heat is carried by phonons below 26 cm⁻¹, and nine tenths below 57, in a spectrum that reaches 88. Half is carried by free paths of over 1.3 nm, in modes that hold 3.5% of the heat capacity. Half is carried by phonons that are faster than 1.0 km/s, and half by those that live longer than 1.5 ps. These medians follow whichever modes still carry the heat, so more scattering can raise them.", "By frequency, in steps of 10 cm⁻¹ from zero, the shares of the heat are 20, 21, 17, 12, 13, 10 and 3%, with 5% above 70. By branch, counted from the lowest at each wavevector, they are 16, 23, 32, 15, 9 and 5%.", "These are the 8 modes with the largest shares of the heat on this mesh of 9,261 wavevectors, each with its number of equivalent wavevectors, its frequency, speed and lifetime, and their joint share: branch 3 at q = (1/21, 0, 0), ×6, 9 cm⁻¹, 2.3 km/s, 43 ps, 7.8%; branch 2 at q = (1/21, 1/21, 0), ×12, 7 cm⁻¹, 1.2 km/s, 45 ps, 4.2%; branch 3 at q = (1/21, 1/21, 0), ×12, 12 cm⁻¹, 2.1 km/s, 12 ps, 3.3%; branch 3 at q = (2/21, 1/21, 0), ×24, 19 cm⁻¹, 2.1 km/s, 5.0 ps, 2.1%; branch 3 at q = (2/21, 0, 0), ×6, 17 cm⁻¹, 2.2 km/s, 13 ps, 1.6%; branch 2 at q = (2/21, 1/21, 0), ×24, 10 cm⁻¹, 1.2 km/s, 12 ps, 1.6%; branch 3 at q = (2/21, 1/21, 1/21), ×24, 20 cm⁻¹, 2.0 km/s, 3.6 ps, 1.4%; branch 3 at q = (1/7, 1/21, 0), ×24, 26 cm⁻¹, 2.0 km/s, 3.5 ps, 1.2%. The modes nearest Γ also stand for the longer waves that the mesh misses, so their shares, and those of the lowest frequencies, depend on the mesh. The four-phonon rates are sampled at random, so the lifetime and share of a mode that is scattered mostly that way can be far off.", "It would be 43% higher without four-phonon scattering, the same with one isotope of each element, and 1% lower by relaxation times, which treat every collision as resisting the flow. Tunnelling between modes gives 25% of it, or 0.06 W/(m K), which is left out of the shares of the heat above. Our own correction for the longest sound waves, which phono3py's mesh samples poorly, gives 6% of the conductivity. In grains of 100 nm, whose walls scatter every phonon, it is 0.23 W/(m K), or 92% as much. That includes 0.06 W/(m K) of tunnelling, which was calculated again with the walls' scattering added to the modes' widths. Of the heat in those grains, tunnelling aside, half is carried below 29 cm⁻¹ and nine tenths below 59, and the lowest three branches carry 67%. Tunnelling isn't calculated again for the mean values without four-phonon scattering and with one isotope of each element, but is held at 0.06 W/(m K).", "By the fitted force constants, the lowest optical mode at Γ is 35 cm⁻¹, with 62% of its kinetic energy on I and 38% on Tl; and the lowest mode of the waves that double the cell, at M, is 19 cm⁻¹, with 100% of its kinetic energy on Tl. Under 40 cm⁻¹ the fit can be off by tens of cm⁻¹, and can hide a weak instability. A mode can be low because its atoms are heavy, so these shares needn't show which atom is held most loosely.", "At 300 K its phonons are strongly damped. Heat then also shifts their frequencies, which is left out, and can change the value by a third or more.", "A separate calculation of its harmonic spectrum, by frozen waves, found no imaginary mode at its own wavevectors.", "The remaining notes are on the crystal's structure and ground state.", "The crystal lies 9 meV per atom above another structure of this formula, a measured one (COD 9008981) in space group Cmcm."]}, "run_times": {"this_property": ["Drawing of randomly displaced supercells: 1 s on 4 vCPUs (Intel Xeon).", "r²SCAN+rVV10 single point, 40 runs: from 15 s (18 atoms, 2×2×2 k-mesh) to 29 s (28 atoms, 6 k-points) on 4 vCPUs (AMD EPYC), summing to 14 min.", "r²SCAN+rVV10 single point, 36 runs: from 8 s (28 atoms, 9 k-points) to 14 s (26 atoms, 8 k-points) on 16 vCPUs, summing to 6.2 min.", "r²SCAN DFPT permittivity and Born charges with their ground state (2 atoms, 256 k-points, further k-points of its own for the field's response): 11 s on 4 vCPUs (Intel Xeon Platinum 8488C).", "phono3py and FourPhonon, phonon Boltzmann transport with three-phonon scattering and randomly sampled four-phonon processes, after a fit of force constants to given forces (2 atoms, 9,261 three-phonon q-points): 3.0 min on 16 vCPUs (AMD EPYC).", "Together these used 3.4 vCPU-hours."]}}